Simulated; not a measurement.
{"formula": "Sc2Si2O7", "space_group": "Fd-3m", "property": "core-level shift in X-ray photoemission", "of": {"line": "Si 2p", "reference": "silicon, in space group 227"}, "method": {"name": "r²SCAN without spin–orbit coupling, with a core electron taken out of one atom in a supercell of 88 atoms, and the valence electrons relaxed (ΔSCF). Our own script subtracts the reference crystal's result", "program": "VASP 6.6.1, with our DFT code and pydefect 0.10.1 for a charged supercell's images", "known_error": "In our tests on 16 lines of oxides with a gap, 11 shifts were 0.4 to 1.5 eV above the measured ones, by 1.1 on average, and the others, which were Ti's and those of the narrow-gap Bi₂O₂Se, were up to 0.8 below them."}, "notes": ["The hole leaves the supercell charged. The screening part includes a correction of +0.53 eV for its periodic images, with the electrons' permittivity of 4.1 that our DFT code gives in r²SCAN.", "Where Si is bonded to oxygen or fluorine, as here, its line is less sure than usual. In our tests on oxides, a second code's shifts differed from VASP's by 0.3 to 0.5 eV.", "Counted from the valence band's top, as the known error's measurements of such crystals are too, a shift tells as much of that top as of the atom's charge. Counted from the Fermi level, as most spectra are, the line would lie higher by up to that top's real distance from the conduction band. The top is r²SCAN's, whose error differs between kinds of state, so a small shift between two crystals with unlike tops may be the functional's.", "The reference is counted from its valence band's top, so the shift is higher than it would be from its Fermi level, by up to its gap. The reference's hole is corrected for its periodic images, and that is subtracted with it.", "A positive shift is a higher binding energy than the reference's. The initial-state part is from the level's depth in the ground state, and the screening part is positive where the hole is screened less well than in the reference. Satellites, vibrations and surfaces are left out.", "The level's depth is from the crystal's own cell, and the screening part from two runs of the supercell with the same settings, with the hole and without. There the hole's atom is a species of its own, and the others may have softer PAW files.", "The reference was calculated at its measured structure.", "The remaining notes are on the crystal's structure and ground state.", "The measured crystal that matches it was made under high pressure, and may be only metastable at normal pressure.", "A real form can lie above another if it is made at high pressure or temperature. DFT can also misrank two forms, as r²SCAN puts rutile above anatase, and hcp Co above bcc.", "The gap in r²SCAN is typically 20 to 30% too narrow, by our tests."], "caution": "The crystal's structure or ground state is in some doubt; see the notes after the results.", "values": {"binding_energy_from_the_valence_band_top_eV": 100.01, "binding_energy_shift_eV": 1.22, "initial_state_part_eV": -0.5, "screening_part_eV": 1.72, "counted_from": "the valence band's top", "reference_counted_from": "the valence band's top"}, "structure": {"origin_choice": 2, "cell": {"a": 9.286}, "sites": [["Sc", "16c", 0, 0, 0], ["Si", "16d", 0.5, 0.5, 0.5], ["O", "8a", 0.125, 0.125, 0.125], ["O", "48f", 0.4261, 0.125, 0.125]], "relaxed_in": "r²SCAN", "starting_structure": "a measured one from the Crystallography Open Database"}, "ground_state": {"method": "r²SCAN", "program": "our DFT code", "energy_above_hull_meV_per_atom": 68, "magnetic_order": "none"}, "notes_on_the_results": {"notes": ["The remaining notes are on the crystal's structure and ground state.", "The crystal lies 68 meV per atom above another structure of this formula, a measured one (COD 1528085) in space group C2/m."]}, "run_times": {"this_property": ["Our DFT code, r²SCAN DFPT permittivity and Born charges with their ground state (22 atoms, 4×4×4 k-mesh, further k-points of its own for the field's response): 10 s on 16 vCPUs (AMD EPYC).", "Our DFT code, r²SCAN DFPT permittivity and Born charges with their ground state (2 atoms, 9×9×9 k-mesh, further k-points of its own for the field's response): 3 s on 4 vCPUs (AMD EPYC).", "pydefect, image-charge correction, 2 runs: 2 s each on 4 vCPUs.", "Its runs, timed or not, include those on its reference."]}}